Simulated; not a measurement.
{"material": "amorphous Cu₆₈N₃₂", "nominal_atomic_percent": {"Cu": 68.0, "N": 32.0}, "how_its_cells_were_made": "The learned potential PET-MAD-S 1.6 cooled 6 melts of about 100 atoms (starting temperature 1800 to 2300 K) at 40 to 50 K/ps, with its pressure corrected to DFT's, to 45% of their starting temperature, and then to 300 K in a few ps. VASP, in r²SCAN at one k-point, without spin, then relaxed each glass's atoms and volume at 0 K. Springs keep nitrogen atoms from pairing while a cell is hot, so a real melt might lose that nitrogen as gas. So fast a quench leaves more disorder than a real glass has, and the composition may really crystallise or unmix.", "cells": 6, "density": {"method": "The volume that VASP's r²SCAN gave after the learned potential's quench.", "known_error": "Against 31 measured amorphous metals it was 3% high on average, and its root-mean-square error in a change was 9%.", "g_per_cm3": 5.95}, "resistivity": {"method": "Calculated by the Kubo–Greenwood formula, in r²SCAN without spin, by our plane-wave PAW DFT code, at 500 eV on a shifted 3×3×3 mesh. The formula's delta function is broadened to a half-width of 0.1 eV at 1/e of its height. The cells' conductivities are averaged over the axes and then over the cells. The structure is VASP's relaxed one, with no thermal motion, so the temperature enters only by the Fermi function. Spin–orbit coupling, localisation beyond the cell, and a real sample's impurities, voids and surfaces are left out.", "known_error": "It narrowly missed our bar on 93 measured amorphous metals with under 40% of Mn, Fe and Co. It was about 10% low on average, and the root-mean-square error of the logarithm was 26% (32% among films), against 53% for one constant. By a split made afterwards, the 71 that are based on transition metals give 21% against 28%, with 83% of clearly different pairs in the right order, where our bar is 85%. All ten that measure over 300 µΩ cm came out at 0.4 to 0.7 of that. Only one of the 93 held nitrogen, and none was a boride or phosphide of an early transition metal.", "numerical_tests": "In tests on other cells, a 4×4×4 mesh moved seven resistivities by −2 to +7%. In PBEsol, 200 atoms moved three glasses' by about 1%, and raised a better conductor's by 19%. Our own sum on VASP's matrix elements agreed within 3% in three cells, in r²SCAN and PBEsol.", "cautions": ["Some of these results are doubtful; see the notes after them."], "at_300_k_microohm_cm": 424.0, "its_standard_error_over_the_cells": 10.0, "by_cell_microohm_cm": {"1": 479.0, "2": 381.0, "3": 406.0, "4": 428.0, "5": 418.0, "6": 445.0}, "at_other_broadenings_microohm_cm": {"0.05 eV": 462.0, "0.2 eV": 412.0, "0.4 eV": 401.0}, "notes_on_the_results": {"cautions": ["In cells 5 and 6, the program found no broadening at which the conductivity is level at 300 K.", "The ten checked alloys that were calculated at over 200 µΩ cm came out at 0.5 to 1.4 of their measured values, and mostly too low."]}}, "thermal_conductivity": {"method": "The electrons' part is from the same Kubo–Greenwood sums, in r²SCAN without spin, by our plane-wave PAW DFT code. The vibrations' part is by the harmonic theory of Allen and Feldman, in r²SCAN without spin, by our plane-wave PAW DFT code. That relaxed the atoms of cells 1 and 2 again, and found the force constants by perturbation theory, at 500 eV and Γ with the levels smeared by 0.2 eV. They were interpolated to 4×4×4 wavevectors, and the theory's delta function was given a standard deviation of 0.58 to 0.59 meV. The structure is frozen at every temperature. Anharmonicity and the long free paths of sound waves are left out.", "known_error": "It failed our check on 17 totals from laboratories, with a root-mean-square error of the logarithm of 44%, against 42% for a guess from one resistivity for all. Without one paper's three Fe–Sn films, whose values are indirect, those are 27 and 39%. By a split made afterwards, the seven non-magnetic ones, all bulk glasses of Zr or Pd, give 9 and 15%, but are too few to judge by. The electrons' part has the resistivity's error. In five non-magnetic glasses the vibrations' part was 0.4 to 0.8 of what the measured total leaves after the Wiedemann–Franz law. Only room temperature was compared.", "total_at_300_k_w_per_m_k": 2.25, "electrons_part_at_300_k_w_per_m_k": 1.74, "their_lorenz_number_v2_per_k2": 2.45e-08, "vibrations_part_at_300_k_w_per_m_k": 0.51, "total_by_temperature_w_per_m_k": {"100 K": 0.959, "150 K": 1.32, "200 K": 1.64, "250 K": 1.95, "300 K": 2.25, "400 K": 2.84, "500 K": 3.42, "600 K": 3.98}}, "thermopower": {"method": "The same Kubo–Greenwood sums, in r²SCAN without spin, by our plane-wave PAW DFT code.", "known_error": "It isn't converged in the mesh or the broadening, and halving or doubling that flipped its sign in about a third of 270 alloys. In three papers' nine glasses, eight of them based on Ca or Ga, its sign was right, and its root-mean-square error was 4 µV/K, against 6 for guessing zero. It didn't follow their changes with composition.", "at_300_k_microvolt_per_k": 9.0, "its_standard_error_over_the_cells": 1.0, "at_other_broadenings_microvolt_per_k": {"0.05 eV": 14.3, "0.2 eV": 7.1}}, "density_of_states": {"method": "Our sums over the same levels, in r²SCAN without spin, by our plane-wave PAW DFT code, each broadened by exp(−x²/s²) with s = 0.15 eV, and counting both spins.", "known_error": "It wasn't checked against measurements. A measured Sommerfeld coefficient is larger than the bare one, by the electrons' coupling to vibrations and spins.", "at_the_fermi_level_per_ev_and_atom": 0.46, "bare_sommerfeld_coefficient_mj_per_k2_and_mole_of_atoms": 1.1, "by_depth_below_the_fermi_level_per_ev_and_atom": {"0.5 eV": 0.66, "1 eV": 0.77, "1.5 eV": 0.79, "2 eV": 2.26, "2.5 eV": 3.22, "3 eV": 2.56, "3.5 eV": 1.96, "4 eV": 0.53, "4.5 eV": 0.52, "5 eV": 0.72, "5.5 eV": 0.74, "6 eV": 0.6, "6.5 eV": 0.59, "7 eV": 0.58, "7.5 eV": 0.12, "8 eV": 0.0}}, "thermodynamics": {"method": "Our harmonic sums over the modes of cells 1 and 2, in r²SCAN without spin, by our plane-wave PAW DFT code, at constant volume and with no part for electrons or spins.", "known_error": "They weren't checked against measurements. They leave out anharmonicity, expansion, the glass transition and the configurational entropy.", "heat_capacity_j_per_g_k": {"100 K": 0.26, "150 K": 0.325, "200 K": 0.372, "250 K": 0.407, "300 K": 0.432, "400 K": 0.464, "500 K": 0.483, "600 K": 0.494}, "vibrational_entropy_at_300_k_j_per_k_and_mole_of_atoms": 28.9, "zero_point_energy_mev_per_atom": 51.9}, "run_times": ["r²SCAN ground state and Kubo–Greenwood sums in our DFT code, 6 runs (100 atoms): 166 to 190 s each on 16 vCPUs (AMD EPYC).", "r²SCAN relaxation, perturbation theory and Allen–Feldman sums in our DFT code, 2 runs (100 atoms): 671 to 713 s each on 16 vCPUs (AMD EPYC)."]}